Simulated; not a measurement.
{"formula": "C4H6N4", "space_group": "C2/c", "property": "Bader charges", "method": {"name": "r²SCAN+rVV10, with Bader's analysis of the density", "program": "our DFT code", "known_error": "In our tests on over 100 crystals, our DFT code's and VASP's mean charges of an element differed by 0.01 e in the median, and by about 0.3 e at most, in perchlorates, where our DFT code's match a calculation with all the electrons."}, "notes": ["Sites are numbered by element in the order of the structure's list, and are given only where an element's atoms differ by 0.05 e or more.", "A Bader charge is not an oxidation state: in a salt it's usually smaller, and in an alloy it also counts how the atoms share the space.", "Our own script averages the atoms' charges, and gives any maximum of the density on a bond between two like atoms of a non-metal or metalloid to those atoms.", "The remaining notes are on the crystal's structure and ground state.", "In a crystal of molecules, the gap in r²SCAN+rVV10 was typically 35 to 45% narrower than by G₀W₀ in our tests."], "values": {"mean_charges_e": {"C": 0.52, "H": 0.34, "N": -1.02}, "charges_of_unlike_sites_e": {"C1": -0.02, "C2": -0.03, "C3": 1.06, "C4": 1.07, "H1": 0.11, "H2": 0.11, "H3": 0.45, "H4": 0.44, "H5": 0.44, "H6": 0.46, "N1": -0.79, "N2": -0.79, "N3": -1.24, "N4": -1.27}, "mean_basin_volumes_Å3": {"C": 9.0, "H": 3.9, "N": 14.5}}, "structure": {"cell": {"a": 7.491, "b": 14.616, "c": 8.874, "beta": 103.96}, "sites": [["C", "8f", 0.0336, 0.2123, 0.3282], ["C", "8f", 0.0511, 0.4617, 0.8243], ["C", "8f", 0.064, 0.1269, 0.4054], ["C", "8f", 0.1035, 0.3763, 0.8975], ["H", "8f", 0.062, 0.2756, 0.3931], ["H", "8f", 0.0942, 0.4748, 0.3854], ["H", "8f", 0.0964, 0.0639, 0.6102], ["H", "8f", 0.1031, 0.1798, 0.6186], ["H", "8f", 0.2235, 0.0688, 0.9134], ["H", "8f", 0.2279, 0.1854, 0.9144], ["N", "8f", 0.0313, 0.0485, 0.3279], ["N", "8f", 0.0523, 0.2978, 0.8239], ["N", "8f", 0.1324, 0.1229, 0.5634], ["N", "8f", 0.2031, 0.3737, 0.0485]], "relaxed_in": "r²SCAN+rVV10", "starting_structure": "a measured one from the Crystallography Open Database"}, "ground_state": {"method": "r²SCAN+rVV10", "program": "our DFT code", "energy_above_hull_meV_per_atom": 179, "magnetic_order": "none"}, "notes_on_the_results": {"notes": ["The remaining notes are on the crystal's structure and ground state.", "Its volume ends 6% smaller than in the measured structure from which it began. The calculation leaves out thermal and zero-point expansion."]}, "run_times": {"this_property": ["Our DFT code, r²SCAN+rVV10 single point with Bader charges (56 atoms, 90 k-points): 26 s on 16 vCPUs (Intel Xeon)."]}}